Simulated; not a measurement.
{"formula": "Sr3Zr2O7", "space_group": "I4/mmm", "property": "surface energy and band edges", "of": {"face": "(1 0 3)", "terminations": ["half a plane of O, with ZrO at 0.33 Å beneath it as cut", "half a plane of O, with Sr at 0.52 Å beneath it as cut"]}, "method": {"name": "r²SCAN on a slab", "program": "dft"}, "notes": ["The cut leaves half of one plane on each side, and a face that ends in a whole plane can have very different values.", "The cut breaks 25.8 Sr–O (2.40 to 2.94 Å) and 6.0 Zr–O (2.07 to 2.10 Å) bonds per nm², for the two new faces together.", "The slab's two sides differ, so its energy and stress are their means, and any pair of numbers is in the order of the terminations.", "The slab is bare and stoichiometric. A learned potential (PET-OMat) chose its cut.", "The remaining notes are on the crystal's structure and ground state.", "The gap in r²SCAN is typically 20 to 30% too narrow, by our tests."], "caution": "Some of these results are doubtful; see the notes after them.", "structure": {"cell": {"a": 4.138, "c": 20.958}, "sites": [["Sr", "2a", 0, 0, 0], ["Sr", "4e", 0, 0, 0.1863], ["Zr", "4e", 0, 0, 0.3999], ["O", "2b", 0, 0, 0.5], ["O", "4e", 0, 0, 0.3007], ["O", "8g", 0, 0.5, 0.0982]], "relaxed_in": "r²SCAN", "starting_structure": "a calculated one from the Materials Project", "slab": {"atoms": 120, "thickness_A": 17.8, "surface_cell": {"a": 8.28, "b": 12.35, "gamma": 99.6}}}, "values": {"mean_surface_energy_J_per_m2": null, "ionisation_energy_eV": null, "electron_affinity_eV": null}, "ground_state": {"method": "r²SCAN", "program": "dft", "energy_above_hull_meV_per_atom": 37, "magnetic_order": "none"}, "notes_on_the_results": {"notes": ["As cut, the slab has an electric field inside, from a polar cut or from charge that passes between its sides, and it wasn't relaxed. Another termination of this face needn't have one. Such a field tilts a slab's levels, and makes its energy depend on its thickness. So its figures are unreliable, and none is given as a value.", "The remaining notes are on the crystal's structure and ground state.", "Another structure of this formula, one built by analogy in space group Ccce, lies 21 meV per atom below the crystal."], "on_the_method": {"known_error": "None applies, since it gives no value."}}, "run_times": {"this_property": ["The learned potential PET-OMat, first guess at the structure, which DFT may not use (12 atoms): 13 s on 4 vCPUs (Intel Xeon).", "The learned potential PET-OMat, screening and relaxations of candidate slabs, 4 runs (at most 128 atoms): from 90 s (1 face) to 12 min (14 faces) on 16 vCPUs (AMD EPYC), summing to 19 min.", "r²SCAN relaxation in a fixed cell, 4 runs (cell with vacuum): from 29 s (12 atoms, 16 k-points, 6 steps) to 98 s (48 atoms, 9 k-points, 5 steps) on 4 vCPUs, summing to 4.2 min.", "r²SCAN single point, 7 runs: from 8 s (12 atoms, 75 k-points) to 59 s (48 atoms, 8 k-points, cell with vacuum) on 4 vCPUs, summing to 3.0 min.", "r²SCAN single point with band energies, 2 runs: 3 s (12 atoms, 49 k-points, bands at 1 k-point) and 1.9 min (24 atoms, 25 k-points, bands at 34 k-points, cell with vacuum) on 4 vCPUs.", "HSE06 single point with band energies (12 atoms, 49 k-points, bands at 2 k-points): 10 s on 16 vCPUs (AMD EPYC).", "r²SCAN single point, 4 runs: from 7 s (12 atoms, 9 k-points, cell with vacuum) to 24 s (60 atoms, 3 k-points, cell with vacuum) on 4 vCPUs (AMD EPYC), summing to 61 s.", "r²SCAN single point, 9 runs: from 18 s (48 atoms, 9 k-points, cell with vacuum) to 9.5 min (120 atoms, 35 k-points, cell with vacuum) on 16 vCPUs (AMD EPYC), summing to 19 min.", "HSE06 single point, 3 runs (cell with vacuum): from 11 s (12 atoms, 9 k-points) to 1.7 min (48 atoms, 9 k-points) on 16 vCPUs (AMD EPYC), summing to 2.5 min.", "r²SCAN relaxation in a fixed cell, 2 runs (cell with vacuum): 49 s (72 atoms, 9 k-points, 8 steps) and 49 s (96 atoms, 4 k-points, 9 steps) on 16 vCPUs (AMD EPYC).", "r²SCAN single point with band energies, 2 runs (cell with vacuum): 77 s (96 atoms, 5 k-points, bands at 15 k-points) and 1.8 min (72 atoms, 8 k-points, bands at 18 k-points) on 16 vCPUs (AMD EPYC).", "Together these used 13 vCPU-hours.", "These runs were for 5 cuts of its faces together."]}}